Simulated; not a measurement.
{"formula": "Mo9O25", "space_group": "Pc", "property": "effective masses", "method": {"name": "r²SCAN+U without spin–orbit coupling or phonons, as the bare bands' conductivity masses, averaged over each edge's carriers at 300 K", "program": "The DFT code and BoltzTraP2 26.3.1", "known_error": "We have no test on magnets, whose masses depend strongly on the functional and the U."}, "notes": ["A carrier's mass is the harmonic mean over directions.", "The distance to the next band is the least at one k-point, among the states within 0.1 eV of the edge.", "The moments are held in their order, which a real crystal may have lost at 300 K. Another order, even of nearly the same energy, can halve or double a heavy mass.", "Values are capped at 50 mₑ. A heavier mass is only rough, and the interpolation's noise can make it far too light.", "These masses can depend strongly on the U, and with the same U two codes differed by a quarter in one of our tests. Real carriers in such a crystal may hop as small polarons, which are left out.", "The remaining notes are on the crystal's structure and ground state.", "The gap in r²SCAN+U may be too narrow, but a U on Mo or W can also open a gap in a crystal that is really a metal.", "r²SCAN+U can choose the wrong magnetic order, or give one to a crystal that really has none.", "With a U, an order of the d orbitals can distort a crystal far more than it really does."], "caution": "Some of these results are doubtful; see the notes after them.", "structure": {"cell": {"a": 6.788, "b": 5.518, "c": 27.994, "beta": 96.11}, "sites": [["Mo", "2a", 0, 0.2398, 0], ["Mo", "2a", 0.0808, 0.2554, 0.6616], ["Mo", "2a", 0.1857, 0.2397, 0.3148], ["Mo", "2a", 0.3802, 0.2447, 0.1061], ["Mo", "2a", 0.4947, 0.2585, 0.7629], ["Mo", "2a", 0.5739, 0.2415, 0.4213], ["Mo", "2a", 0.6901, 0.255, 0.5522], ["Mo", "2a", 0.7805, 0.2425, 0.211], ["Mo", "2a", 0.8841, 0.2512, 0.8698], ["O", "2a", 0.0142, 0.0077, 0.3541], ["O", "2a", 0.0258, 0.4888, 0.8508], ["O", "2a", 0.043, 0.2496, 0.9385], ["O", "2a", 0.2288, 0.2436, 0.0364], ["O", "2a", 0.2364, 0.4889, 0.1235], ["O", "2a", 0.2401, 0.0041, 0.6232], ["O", "2a", 0.2837, 0.2531, 0.7086], ["O", "2a", 0.3224, 0.0135, 0.798], ["O", "2a", 0.3286, 0.4799, 0.2956], ["O", "2a", 0.3475, 0.2495, 0.3841], ["O", "2a", 0.5316, 0.2554, 0.483], ["O", "2a", 0.5495, 0.4978, 0.57], ["O", "2a", 0.5569, 0.0031, 0.5691], ["O", "2a", 0.5755, 0.2453, 0.1529], ["O", "2a", 0.6229, 0.003, 0.7394], ["O", "2a", 0.6273, 0.4991, 0.7398], ["O", "2a", 0.6857, 0.248, 0.8232], ["O", "2a", 0.6993, 0.0275, 0.9099], ["O", "2a", 0.7183, 0.4883, 0.4067], ["O", "2a", 0.8594, 0.4907, 0.0139], ["O", "2a", 0.8704, 0.0245, 0.5122], ["O", "2a", 0.8914, 0.2579, 0.5976], ["O", "2a", 0.9404, 0.0127, 0.6815], ["O", "2a", 0.9431, 0.4993, 0.6822], ["O", "2a", 0.9874, 0.2411, 0.2684]], "relaxed_in": "r²SCAN+U (U = 2.7 eV on Mo)", "starting_structure": "a calculated one from the Materials Project"}, "values": {"electron_mass_mₑ": 1.9, "electron_masses_by_direction_mₑ": {"along a": 1.1, "along b": 1.6, "normal to the ab plane": 25}, "electron_density_of_states_mass_mₑ": 4.1, "effective_density_of_conduction_states_at_300_K_per_cm3": 2.1e+20, "distance_to_the_next_conduction_band_of_its_spin_eV": 0.0, "hole_mass_mₑ": 1.3, "hole_masses_by_direction_mₑ": {"along a": 0.71, "along b": 1.1, "normal to the ab plane": "over 50"}, "hole_density_of_states_mass_mₑ": 3.2, "effective_density_of_valence_states_at_300_K_per_cm3": 1.5e+20, "distance_to_the_next_valence_band_of_its_spin_eV": 0.0}, "ground_state": {"method": "r²SCAN+U", "program": "dft", "energy_above_hull_meV_per_atom": 5, "magnetic_order": "antiferromagnetic"}, "notes_on_the_results": {"notes": ["Holes: 0.71 mₑ along a, 1.11 along b and over 620 normal to the ab plane, with a harmonic mean of 1.29. Their density-of-states mass, with all bands and valleys, is 3.22 mₑ. At the edge's own wavevector, the next band of its spin lies 0.15 eV lower. Among the states within 0.1 eV of the edge, that vertical distance falls to zero.", "HSE06 leaves no gap, so the real crystal may be a semimetal without these band edges.", "The magnetic cell is twice as large as the crystal's primitive cell. That folds the bands, so the next band can be the same one, brought from another wavevector.", "The remaining notes are on the crystal's structure and ground state.", "The crystal's relaxation began in space group P2/c with 68 atoms in the primitive cell, and didn't keep that symmetry."]}, "run_times": {"this_property": ["r²SCAN+U single point with band energies, 13 runs (136 atoms, 24 k-points, spin-polarised): from 2.6 min (bands at 1 k-point) to 32 min (bands at 108 k-points) on 16 vCPUs, summing to 5.1 h.", "BoltzTraP2, band interpolation and Boltzmann transport (136 atoms, 32 bands, 599 irreducible k-points): 14 s on 4 vCPUs (AMD EPYC).", "Together these used 82 vCPU-hours."]}}